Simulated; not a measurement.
{"formula": "Sr3Ga2As4", "space_group": "C2/c", "property": "band gap", "method": {"name": "HSE06, without phonons or spin–orbit coupling, but for the values that name the coupling", "program": "dft", "known_error": "In our tests on 150 semiconductors to which it gave 1 to 4 eV, HSE06 missed the measured gap by 0.3 eV on average, and was up to about 1 eV too narrow in ionic ones."}, "notes": ["HSE06's band edges were sought on its k-mesh, at points where the ground state's bands lie at or near their edges, and where its own levels pointed to a narrower gap. So a place that symmetry doesn't fix is usually taken from those bands, and is only rough.", "Coordinates of k are in the reciprocal axes of the conventional cell."], "structure": {"cell": {"a": 13.494, "b": 10.486, "c": 6.786, "beta": 90.34}, "sites": [["Sr", "4e", 0, 0.1003, 0.25], ["Sr", "8f", 0.1231, 0.3727, 0.9656], ["Ga", "8f", 0.2037, 0.1206, 0.583], ["As", "8f", 0.1169, 0.3249, 0.477], ["As", "8f", 0.1563, 0.0848, 0.9282]], "relaxed_in": "r²SCAN+rVV10", "starting_structure": "a calculated one from the Materials Project"}, "values": {"band_gap_eV": 1.35, "gap_type": "indirect", "valence_top_at": "Γ", "conduction_bottom_at": "near k = (0.42, 0, −0.01)", "least_direct_gap_eV": 1.46, "least_direct_gap_at": "near k = (0.22, 0, −0.01)", "band_gap_with_spin_orbit_eV": 1.32}, "ground_state": {"method": "r²SCAN+rVV10", "program": "dft", "energy_above_hull_meV_per_atom": 0, "band_gap_eV": 1.07, "magnetic_order": "none"}, "notes_on_the_results": {"notes": ["At their nearest, the two edges' k-points lie 0.20 Å⁻¹ apart.", "The gap with spin–orbit coupling is HSE06's, less the 0.03 eV that the coupling takes from the gap in r²SCAN on this structure."]}, "run_times": {"this_property": ["HSE06 single point with band energies (18 atoms, 36 k-points, bands at 3 k-points): 38 s on 32 vCPUs (AMD EPYC).", "r²SCAN single point (18 atoms, 24 k-points): 7 s on 4 vCPUs (AMD EPYC).", "r²SCAN single point (18 atoms, 90 k-points): 10 s on 16 vCPUs (AMD EPYC).", "r²SCAN single point with band energies (18 atoms, 24 k-points, bands at 65 k-points): 19 s on 16 vCPUs (AMD EPYC).", "r²SCAN single point with band energies, 4 runs (18 atoms, 24 k-points, bands at 15 k-points): 13 to 14 s each on 4 vCPUs (AMD EPYC), summing to 53 s.", "r²SCAN+SOC single point with band energies (18 atoms, 24 k-points, with a search for the band edges over many further k-points): 28 s on 16 vCPUs (Intel Xeon).", "Together these used 39 vCPU-minutes.", "Of these, the runs added for a study of the band edges with spin–orbit coupling (methods run: r²SCAN, r²SCAN+SOC) used 19 vCPU-minutes.", "A calculation may also rest on runs that weren't added for it."]}}